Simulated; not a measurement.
{"formula": "In2SeS2", "space_group": "P-3m1", "property": "lattice thermal conductivity", "of": {"temperature_K": 300}, "method": {"name": "harmonic phonons by finite displacements in r²SCAN+rVV10", "program": "Our DFT code for the forces and phonopy 4.13 for the interpolation, with our own scripts for the force constants and sums", "known_error": "In our tests of r²SCAN, 11 of 136 crystals with a measured structure had an imaginary mode, and in 7 crystals whose lowest mode was at 20i to 73i cm⁻¹, VASP's lay within 9 cm⁻¹ of it."}, "caution": "Some of these results are doubtful; see the notes after them.", "structure": {"cell": {"a": 3.854, "c": 9.186}, "sites": [["In", "2d", "1/3", "2/3", 0.2049], ["Se", "1a", 0, 0, 0], ["S", "2d", "1/3", "2/3", 0.6649]], "relaxed_in": "r²SCAN+rVV10", "starting_structure": "a calculated one from the Alexandria database"}, "values": {"conductivity_W_per_m_K": null}, "ground_state": {"method": "r²SCAN+rVV10", "program": "our DFT code", "energy_above_hull_meV_per_atom": 35, "magnetic_order": "none"}, "notes_on_the_results": {"notes": ["No conductivity was calculated, since the Boltzmann equation needs every phonon to be real.", "There are imaginary modes at 4 of the 4 wavevectors that were calculated. The lowest calculated mode is 55i cm⁻¹ at A. It has 79% of its kinetic energy on Se and 17% on In, and moves the atoms mostly perpendicular to c. Se moves furthest. So the crystal would distort at 0 K, unless zero-point motion prevents it. Heat can make such a structure stable, which harmonic phonons can't show.", "The remaining notes are on the crystal's structure and ground state.", "The crystal's relaxation moved far from the starting structure.", "The crystal's relaxation began in space group C2/m with 10 atoms in the primitive cell, and ended within 0.03 Å of the higher symmetry of space group P-3m1.", "At its size, the gap in r²SCAN+rVV10 is typically 20 to 40% too narrow, by our tests, and can be under half the real one."]}, "run_times": {"this_property": ["Our DFT code, r²SCAN+rVV10 single point (5 atoms, 576 k-points): 9 s on 4 vCPUs (AMD EPYC).", "Our DFT code, r²SCAN+rVV10 single point, 21 runs: from 13 s (5 atoms, 576 k-points) to 33 s (10 atoms, 288 k-points) on 16 vCPUs (AMD EPYC), summing to 7.3 min.", "Our DFT code, r²SCAN DFPT permittivity and Born charges with their ground state (5 atoms, 243 k-points, 576-point k-mesh for the density and further k-points of its own for the field's response): 28 s on 16 vCPUs (AMD EPYC).", "phonopy, phonon spectrum and thermal properties from given force constants (5 atoms): 3 s on 4 vCPUs (Intel Xeon).", "phonopy, phonon density of states from given force constants (5 atoms): 1 s on 4 vCPUs (Intel Xeon).", "Together these used 2.1 vCPU-hours."]}}